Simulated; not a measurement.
{"formula": "La3In4Si", "space_group": "I4/mcm", "property": "optical response and colour of a metal", "method": {"name": "r²SCAN", "program": "dft", "known_error": "In our tests on 21 metals, its reflectance near 633 nm missed the measured one by 4 percentage points in the median, but by 19 to 28 in copper, TiN and AuAl₂, and in an earlier test by 38 in VN."}, "notes": ["The spectrum is that of independent particles, without local fields or spin–orbit coupling. The free electrons' damping isn't calculated, but taken as 0.1 eV. The transitions between bands are smeared by 0.1 eV, and their lifetimes, which would smooth peaks and dips, are left out.", "A reflectance is a flat surface's at normal incidence, and the colour is that of its mirror reflection in daylight. They and ε are means over polarisations. The film is free-standing and has that mean ε, and the sunlight is AM1.5G. The sphere is far smaller than the wavelength, and a value for a range is a mean over photon energy.", "r²SCAN misplaces the f levels of La, so the transitions from or to them are unreliable.", "The lowest plasmon is taken as the first energy at which ε₁ rises through zero with an ε₂ under 2, or under 5 if that zero is sharp. The strongest peak of energy loss can lie far higher. Over 8 eV ε₁ often grazes zero, so the plasmon can be many eV wide, and another zero could have counted. Its energy hasn't been tested against measurement."], "values": {"unscreened_plasma_energy_of_free_electrons_eV": 2.27, "least_unscreened_plasma_energy_over_polarisations_eV": 2.2, "polarisation_of_plasmon_and_onset": "none, as they are those of the mean ε", "lowest_plasmon_eV": 12.11, "interband_onset_eV": null, "reflectance_percent": {"450 nm": 52, "550 nm": 51, "633 nm": 50, "650 nm": 50}, "permittivity_at_633_nm": {"ε1": -0.05, "ε2": 16}, "interband_ε2": {"0.5 eV": 83, "0.75 eV": 55, "1 eV": 36, "1.25 eV": 26, "1.5 eV": 20, "2 eV": 16, "3 eV": 10, "5 eV": 9.5}, "plasmonic_quality_−ε1/ε2_at_633_nm": 0.0, "colour_CIELAB": {"L*": 76, "a*": -1, "b*": -1, "C*": 1}, "sunlight_absorbed_by_an_opaque_piece_percent": 42, "daylight_through_a_10_nm_film_percent": 27, "width_of_hyperbolic_range_eV": 0.0, "absorption_of_a_small_sphere_in_water_um2_per_um3": {"400 to 700 nm": 19, "700 to 1350 nm": 6.4}, "mean_interband_ε2_from_800_to_2500_nm": 41}, "structure": {"cell": {"a": 8.668, "c": 12.142}, "sites": [["La", "4a", 0, 0, 0.25], ["La", "8h", 0.1665, 0.6665, 0], ["In", "16l", 0.1422, 0.6422, 0.3152], ["Si", "4c", 0, 0, 0]], "relaxed_in": "r²SCAN", "starting_structure": "a guess, made by putting other elements into another crystal's structure, and relaxing or resizing it with learned potentials"}, "ground_state": {"method": "r²SCAN", "program": "dft", "energy_above_hull_meV_per_atom": 40, "magnetic_order": "none"}, "notes_on_the_results": {"notes": ["The free electrons' plasma energy is 2.27 eV (2.3 across c and 2.2 along c). The mean ε₁ first rises through zero at 1.97 eV, but with an ε₂ of 16 that is too damped to count as a plasmon. The lowest zero that is sharp, or has little loss, is the plasmon at 12.11 eV.", "The mean ε₂ of the transitions between bands is already over 1 at 0.3 eV, the lowest energy that is looked at, so no onset is given. A clear window, in which it stays under 1 just above the plasmon, is looked for only where the plasmon lies under 5 eV.", "The absorption of a small sphere of it in water has no strong, clear peak between 0.5 and 5 eV, but rises to 56 μm² per μm³ by 5 eV. The sphere's plasmon needs ε₁ near −3.5 and a small ε₂.", "From 4.13 eV to 4.50 eV, ε₁ is negative for one polarisation and positive for another, and that is the widest of several such stretches. But to count as hyperbolic it has to be larger in size than ε₂ in both, and no such range is 0.05 eV wide. Within that stretch it comes nearest at 4.38 eV, where ε is −0.58 + 9.4i across c and 0.59 + 9.7i along c."]}, "run_times": {"this_property": ["r²SCAN single point with independent-particle optics (16 atoms, 5×5×5 k-mesh, 286 bands, k·p interpolation between the k-points): 1.8 min on 4 vCPUs (AMD EPYC)."]}}